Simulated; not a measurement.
{"formula": "KBa4Cl10", "space_group": "C2/m", "property": "relaxed structure and formation energy", "method": {"name": "r²SCAN+rVV10", "program": "dft"}, "notes": ["A learned potential took the relaxation's first steps, and DFT finished it. No distortion of lower symmetry was looked for, except any that an order of spins or orbitals brings, so the crystal may be unstable against one.", "The hull is built from a list of measured and predicted phases of these elements, in the same method. Most of those were relaxed by a learned potential and then loosely by DFT, which in a few left the potential's cell as it was.", "A label such as Ba1 counts that element's sites, in the structure's order.", "The formation energy is relative to bcc K, bcc Ba and Cl₂ molecules.", "Our list of phases has no other structure of this formula, so none was compared.", "Where the moments lie on non-metals, the gap in r²SCAN+rVV10 can be far narrower than a hybrid functional's.", "r²SCAN+rVV10 can choose the wrong magnetic order, or give one to a crystal that really has none."], "caution": "Some of these results are doubtful; see the notes after them.", "values": {"formation_energy_eV_per_atom": -2.681, "energy_above_hull_meV_per_atom": 67, "cohesive_energy_eV_per_atom": 4.21, "band_gap_eV": 0.98, "gap_is_direct": false, "least_direct_gap_eV": 1.35, "density_g_per_cm3": 3.27, "volume_Å3_per_atom": 31.9, "magnetic_order": "ferromagnetic", "kind_of_order_is_decided_in_this_method": false, "net_moment_μB_per_formula_unit": 1.0, "dimensions_of_bonding": 3, "is_polar": false, "nearest_neighbours_Å": {"Cl–Cl": 2.79, "K–Cl": 2.99, "Ba–Cl": 3.13}, "neighbours": {"K": "8 Cl (4 at 2.99, 2 at 3.09 and 2 at 3.38 Å) [distorted KCl₈ cube]", "Ba1 and Ba2": "8 Cl at 3.13 to 3.22 Å [BaCl₈ cube]", "Cl1": "1 K at 3.09 Å and 3 Ba (1 at 3.13 and 2 at 3.18 Å)", "Cl2, Cl3 and Cl5": "4 Ba at 3.13 to 3.19 Å", "Cl4": "1 Cl at 2.79 Å, 3 K (2 at 2.99 and 1 at 3.38 Å) and 1 Ba at 3.22 Å"}, "lowest_mixture_of_other_formulas": [{"formula": "BaCl2", "space_group": "Pnma", "share_of_atoms": 0.8, "formation_energy_eV_per_atom": -3.03, "structure_is_from": "the Materials Project"}, {"formula": "KCl3", "space_group": "Pnma", "share_of_atoms": 0.133, "formation_energy_eV_per_atom": -1.281, "structure_is_from": "our own calculations"}, {"formula": "KCl", "space_group": "Fm-3m", "share_of_atoms": 0.067, "formation_energy_eV_per_atom": -2.288, "structure_is_from": "the Materials Project"}], "energy_above_that_mixture_meV_per_atom": 67}, "structure": {"cell": {"a": 8.786, "b": 5.286, "c": 20.655, "beta": 93.88}, "sites": [["K", "2a", 0, 0, 0], ["Ba", "4i", 0.1806, 0, 0.6017], ["Ba", "4i", 0.458, 0, 0.1952], ["Cl", "4i", 0.1132, 0, 0.1451], ["Cl", "4i", 0.1633, 0, 0.4488], ["Cl", "4i", 0.1978, 0, 0.7543], ["Cl", "4i", 0.3795, 0, 0.0406], ["Cl", "4i", 0.4754, 0, 0.3477]], "relaxed_in": "r²SCAN+rVV10", "before_relaxation": {"source": "a calculated one from the Alexandria database", "space_group": "R-3m", "cell": {"a": 5.253, "c": 64.09}, "sites": [["K", "3a", 0, 0, 0], ["Ba", "6c", 0, 0, 0.1998], ["Ba", "6c", 0, 0, 0.4], ["Cl", "6c", 0, 0, 0.0507], ["Cl", "6c", 0, 0, 0.1499], ["Cl", "6c", 0, 0, 0.25], ["Cl", "6c", 0, 0, 0.3503], ["Cl", "6c", 0, 0, 0.45]]}}, "notes_on_the_results": {"notes": ["Another state ties with parallel spins, which are shown by convention.", "The crystal's relaxation began in space group R-3m with 15 atoms in the primitive cell, and didn't keep that symmetry.", "Through its 8 Cl, Ba1 shares edges with 12 Ba. Through its 8 Cl, Ba2 shares edges with 9 Ba. That count leaves out K.", "The magnetic order is undecided, since the lowest states are too close to rank with confidence.", "The band gap runs from the top of the valence bands at the zone-boundary point k = (1, 0, 0) in the majority spin to the bottom of the conduction bands at the zone-boundary point k = (0, 0, 0.5) in the other. The least direct gap within one spin lies at the zone-boundary point k = (0.5, 0.5, −0.5). Here k is in the reciprocal axes of the conventional cell."], "on_the_method": {"known_error": "On compounds with a large volume per atom in our tests, it missed measured formation enthalpies by 0.06 eV per atom and volumes by 1.7% on average. Its competing phases and elements may have used any of our builds. Put on one zero, their energies agreed within 0.13 meV per atom in nine of ten, but about one magnetic run in fifty ended in another state."}}, "run_times": {"relaxation_and_ground_state": ["The learned potential PET-MAD, first guess at the structure, which DFT may not use (15 atoms): 11 s on 4 vCPUs (AMD EPYC).", "r²SCAN+rVV10 single point, 2 runs (15 atoms): 18 s (100 k-points, light settings) and 25 s (25 k-points, spin-polarised) on 4 vCPUs (Intel Xeon).", "r²SCAN+rVV10 single point, 14 runs (spin-polarised): from 4 s (15 atoms, 98 k-points, light settings) to 50 s (30 atoms, 49 k-points) on 16 vCPUs, summing to 5.2 min.", "r²SCAN+rVV10 relaxation, 2 runs (spin-polarised): 27 s (15 atoms, 100 k-points, 6 steps) and 2.1 min (30 atoms, 49 k-points, 9 steps) on 16 vCPUs (Intel Xeon).", "r²SCAN+rVV10 single point (15 atoms, 100 k-points, spin-polarised, light settings): 60 s on 16 vCPUs (Intel Xeon).", "r²SCAN+rVV10 single point with band energies, 2 runs (15 atoms, 96 k-points, spin-polarised): 37 s (bands at 52 k-points) and 43 s (bands at 83 k-points) on 16 vCPUs (Intel Xeon).", "Together these used 2.8 vCPU-hours."]}}